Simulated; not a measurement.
{"formula": "Y6CAs2", "space_group": "P2_1/c", "property": "electric field gradients and quadrupole couplings", "method": {"name": "r²SCAN", "program": "dft", "known_error": "In our tests on 74 crystals, none a known magnet or with a U, 83 quadrupole couplings lay typically 10% from the measured ones, but small ones can be far off, and in four salts with nearly degenerate d orbitals Fe's Mössbauer splittings were mostly 1.6 to 3 times too large."}, "notes": ["The gradients are for atoms at rest. Vzz is the tensor's principal value of largest size. A coupling is the size of eQVzz/h, for the isotope's tabulated quadrupole moment Q (Stone, IAEA, INDC(NDS)-0833, 2021). A site's number counts its element's sites in the structure's order.", "The gradients are those of the magnetic state, whose order, uneven filling of the orbitals or slight distortion can give a site a gradient or an asymmetry that the structure's symmetry forbids. Where it makes a site's atoms differ, the largest is given. An NQR line leaves out the hyperfine field of that order, which would split it.", "The remaining notes are on the crystal's structure and ground state.", "r²SCAN can give a metal moments that are too large, or that the real one lacks, and can choose the wrong order."], "caution": "Some of these results are doubtful; see the notes after them.", "structure": {"cell": {"a": 6.382, "b": 7.432, "c": 11.196, "beta": 122.43}, "sites": [["Y", "4e", 0.106, 0.0315, 0.2446], ["Y", "4e", 0.2017, 0.6988, 0.0562], ["Y", "4e", 0.3788, 0.171, 0.0549], ["C", "2a", 0, 0, 0], ["As", "4e", 0.321, 0.1201, 0.7548]], "relaxed_in": "r²SCAN", "starting_structure": "a calculated one from the Alexandria database"}, "values": {"sites": {"Y1": {"Vzz_1e21_V_per_m2": 7.81, "asymmetry": 0.64}, "Y2": {"Vzz_1e21_V_per_m2": -8.52, "asymmetry": 0.39}, "Y3": {"Vzz_1e21_V_per_m2": -7.05, "asymmetry": 0.33}, "C": {"Vzz_1e21_V_per_m2": 0.53, "asymmetry": 0.76}, "As": {"Vzz_1e21_V_per_m2": -5.89, "asymmetry": 0.5, "Vzz_axis": "at 40° to its shortest bond (to Y)", "isotope": "75As", "quadrupole_coupling_size_MHz": 44.3, "highest_NQR_line_MHz": 23.0}}}, "ground_state": {"method": "r²SCAN", "program": "dft", "energy_above_hull_meV_per_atom": 24, "magnetic_order": "ferromagnetic", "kind_of_order_is_decided_in_this_method": false}, "notes_on_the_results": {"notes": ["By Löwdin's projections, As's p orbital along the axis of Vzz holds 1.37 electrons, and the two across it 1.32 each on average. These counts move charge from anions to cations, so they compare only between sites with like neighbours, and to about 0.03 electron. In our tests an imbalance of under 0.2 electron followed the gradient poorly.", "At Y1, Y2, Y3 and C, a coarser mesh of k-points may change the gradient by up to a quarter, or by 0.04 × 10²¹ V/m² where it is small."]}, "run_times": {"this_property": ["r²SCAN single point with electric field gradients, 2 runs (18 atoms, spin-polarised): 78 s (200 k-points) and 2.6 min (420 k-points) on 16 vCPUs (AMD EPYC).", "r²SCAN single point (18 atoms, 200 k-points, spin-polarised): 96 s on 16 vCPUs (AMD EPYC).", "Together these used 88 vCPU-minutes."]}}